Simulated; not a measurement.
{"material": "amorphous SiO₂/largely crystalline HfO₂ with an oxide layer of 75% Pb and 25% Ce", "family": "dipole layers between amorphous silica and largely crystalline hafnia", "design": {"dopant": "Pb", "codopant": "Ce", "share": 25}, "added_cations_1e14_per_cm2": {"Ce": 1.81, "Pb": 5.44}, "method": "Learned potentials made this structure. NEP89 quenched the two films, and PET-MAD relaxed them, and then, with every mass set to 25 u, melted the middle of the stack at 5000 K, held it at 3200 K for 4.5 ps, cooled it to 1400 K in 9 ps and then to 100 K, and relaxed it. r²SCAN at 500 eV (PAW, Γ point, dipole correction) then relaxed it for up to 12 steps, towards 0.12 eV/Å. Atoms tagged 0 stayed where the potentials put them, and those tagged 2 moved as one body. The undoped stacks' and crystalline oxides' values were calculated beforehand in the DFT code, with the same PAW files. A threshold shift is the vacuum step of a blank, which is the same stack with a layer of HfO₂, less this stack's.", "check_against_measurements": "This method missed its check: for six elements, differences between mean shifts were 0.32 V off, where 0.25 was allowed and predicting no change gives 0.44. That supports a large change's direction, and not its size. The other quantities are unchecked. No measured shift was compared for Ce. No measured shift was compared for Pb.", "limits": "There is no silicon channel, gate metal or fixed charge, and the layer was put at the interface by hand. The potentials have no explicit long-range electrostatics. PET-MAD's energies favour large dipoles more than r²SCAN's do, so it probably exaggerates differences between layers. The slab's free faces can set its gap. The melt's height is fixed by an assumed volume for each oxide, which the added thickness mostly repeats.", "note": "This is one small glass. Its step scatters from glass to glass by 0.6 to 1.2 V, depending on the layer, so only the mean of many is a prediction. A state's shares are as the DFT code divides it among the atoms, and another division would give other shares.", "zero_of_the_shifts": "The blank only adds HfO₂ to HfO₂, which should shift nothing, yet its vacuum step lies 0.26 ± 0.05 V from that of the stack with no layer, for an unknown cause. So the zero of these shifts is unsure by about that much, and those from the blank were mostly more negative than the measured ones.", "threshold_shift_of_all_cells_V": {"mean": -0.707, "standard_error": 0.065, "cells": 122, "mean_from_the_stack_with_no_layer": -0.448}, "r2SCAN": {"vacuum_step_hafnia_less_silica_eV": -0.616, "slab_gap_eV": 0.798, "highest_filled_state_shares": {"Si": 0.02, "O": 0.77, "Hf": 0.01, "Pb": 0.2, "Ce": 0.01}, "lowest_empty_state_shares": {"Si": 0.0, "O": 0.03, "Hf": 0.0, "Pb": 0.0, "Ce": 0.97}, "threshold_shift_V": -0.91, "largest_force_left_eV_per_angstrom": 0.094, "dopants": {"Ce": {"effective_coordination_number": 4.65, "oxygen_bond_angstrom": 2.182, "share_of_its_oxygens_on_Si": 0.7, "share_of_its_oxygens_on_Hf": 0.2}, "Pb": {"effective_coordination_number": 3.3, "oxygen_bond_angstrom": 2.303, "share_of_its_oxygens_on_Si": 0.38, "share_of_its_oxygens_on_Hf": 0.62}}, "Si_O_Si_bridges": 42, "oxygens_on_one_Si": 12, "O_O_bonds": 0}, "structure_from_the_learned_potentials": {"cell_angstrom": [10.5, 10.5, 30.0], "elements": "Si Si O O Si O Si O Si Si O O O O O O Si O O Si O O Si O O O O O Si O O O O Si O O Si Si O O Si O Si Si O O Si Si O O O O O O Si O O O O O O O Si O O Si O Si Si O O Si O O O Hf Hf O Hf Hf O Hf Hf O O O O O O Hf O O O O O O O O O Hf Hf O O O Hf Hf O O O Hf O O O O Hf O Hf O O Hf Hf O Hf Hf Hf Hf O O O O O Hf O Hf O O O O O Hf O O O Hf O O O O Pb Ce Pb O Pb O Ce O O Pb Pb O O Pb", "tags": "101011110001111000100001101100000001100111100011101010011100011000010001112212221112122122111221222121121112122221211122121121211122221121211122111111111111111111", "positions_angstrom": [[9.942, 3.747, 13.741], [3.743, 7.962, 6.358], [8.47, 0.556, 11.769], [6.683, 7.696, 8.253], [10.478, 5.117, 11.105], [1.229, 7.853, 9.698], [3.89, 0.941, 12.406], [2.732, 5.652, 9.444], [7.82, 4.75, 7.411], [2.595, 2.684, 7.687], [5.491, 1.182, 6.524], [3.837, 5.192, 12.735], [8.605, 3.618, 14.608], [2.546, 0.065, 12.58], [4.712, 0.588, 11.024], [7.615, 5.301, 8.929], [2.109, 6.927, 8.667], [10.08, 1.79, 8.523], [6.33, 6.772, 10.687], [6.416, 6.373, 9.137], [4.412, 10.348, 8.486], [3.906, 3.559, 8.006], [4.159, 0.345, 6.95], [6.765, 9.812, 10.041], [7.257, 8.703, 12.305], [9.396, 4.462, 7.247], [1.596, 6.778, 14.583], [5.935, 3.58, 12.88], [6.806, 7.455, 6.641], [1.114, 6.364, 7.535], [6.284, 1.548, 9.02], [2.072, 2.208, 9.123], [2.573, 7.153, 5.505], [4.028, 4.717, 9.127], [5.128, 5.672, 8.474], [0.196, 3.752, 10.259], [10.068, 7.806, 9.724], [6.64, 1.864, 7.455], [7.368, 5.939, 6.385], [0.66, 4.336, 14.678], [10.018, 0.881, 12.272], [9.617, 4.769, 12.476], [7.93, 9.634, 11.153], [9.496, 8.738, 6.713], [3.752, 9.564, 6.058], [1.523, 3.654, 7.014], [4.522, 3.83, 12.13], [0.559, 2.241, 9.734], [4.593, 4.109, 10.506], [0.493, 5.216, 5.318], [6.527, 6.494, 13.351], [6.892, 3.44, 7.178], [10.272, 2.264, 13.15], [9.544, 8.254, 8.274], [1.056, 6.641, 5.943], [9.734, 6.294, 10.245], [9.302, 8.85, 10.699], [0.375, 1.169, 10.919], [3.296, 7.754, 7.922], [2.926, 1.389, 6.796], [8.011, 1.134, 7.058], [10.422, 10.2, 13.287], [1.684, 5.422, 15.521], [10.473, 7.84, 5.76], [5.292, 7.533, 6.025], [9.605, 1.288, 7.029], [10.063, 10.273, 6.648], [5.494, 0.291, 9.664], [0.107, 3.94, 6.31], [7.954, 8.522, 6.171], [10.096, 2.412, 5.921], [6.149, 7.48, 12.15], [0.442, 7.628, 19.03], [8.425, 0.999, 18.884], [1.857, 3.982, 22.865], [8.576, 0.481, 24.247], [7.099, 2.314, 19.584], [4.575, 7.487, 22.672], [3.33, 0.483, 24.257], [5.99, 2.233, 23.147], [0.709, 3.86, 19.1], [1.78, 9.208, 19.439], [1.845, 2.043, 18.547], [9.827, 3.985, 22.661], [0.485, 2.186, 21.036], [9.826, 0.484, 22.665], [4.626, 2.236, 24.623], [5.68, 9.277, 20.92], [4.575, 0.487, 22.669], [0.743, 5.733, 23.147], [3.18, 9.279, 20.868], [8.614, 6.308, 15.308], [0.826, 2.246, 16.896], [9.824, 7.484, 22.662], [1.856, 7.485, 22.867], [5.698, 0.814, 18.939], [9.874, 2.236, 24.621], [7.434, 9.234, 24.671], [7.433, 5.729, 24.676], [4.382, 0.49, 20.504], [5.99, 9.233, 23.149], [3.061, 5.736, 20.796], [5.624, 3.77, 18.935], [2.183, 2.234, 24.682], [9.654, 7.612, 20.555], [9.655, 0.566, 20.489], [3.248, 4.572, 18.615], [2.184, 9.234, 24.682], [8.56, 9.322, 20.557], [3.328, 7.483, 24.259], [7.105, 0.483, 22.855], [4.576, 3.991, 22.671], [1.855, 0.483, 22.869], [1.072, 5.6, 17.019], [0.743, 2.233, 23.15], [5.68, 2.227, 21.076], [6.676, 5.685, 19.008], [5.716, 5.626, 20.909], [9.875, 9.23, 24.621], [8.579, 7.48, 24.248], [9.817, 3.798, 20.601], [7.432, 2.231, 24.67], [4.474, 4.059, 16.997], [4.321, 7.499, 20.523], [0.742, 9.232, 23.15], [1.701, 5.842, 19.132], [7.106, 3.983, 22.857], [4.62, 7.994, 12.244], [2.914, 7.536, 18.967], [3.528, 2.281, 17.268], [7.102, 7.481, 22.863], [3.328, 3.983, 24.258], [9.874, 5.731, 24.618], [8.578, 3.981, 24.246], [0.24, 5.722, 20.896], [3.217, 2.259, 20.277], [4.625, 5.734, 24.633], [6.103, 5.484, 17.019], [2.182, 5.734, 24.678], [4.213, 4.022, 20.489], [0.513, 9.262, 21.058], [5.553, 7.344, 18.981], [4.627, 9.236, 24.627], [5.988, 5.731, 23.154], [3.523, 2.547, 12.29], [3.12, 0.109, 18.661], [8.46, 2.233, 21.068], [0.644, 0.417, 19.045], [7.086, 9.224, 18.893], [2.808, 6.948, 12.632], [9.86, 3.841, 17.033], [5.816, 3.172, 15.739], [9.652, 7.315, 13.759], [1.283, 5.818, 11.725], [6.932, 5.11, 14.934], [4.744, 0.727, 13.756], [8.209, 4.092, 19.317], [4.61, 0.446, 16.973], [6.644, 1.758, 14.06], [8.24, 6.796, 19.475], [3.212, 4.907, 15.672], [1.628, 0.357, 14.523]]}, "structure_after_r2SCAN": {"cell_angstrom": [10.5, 10.5, 30.0], "elements": "Si Si O O Si O Si O Si Si O O O O O O Si O O Si O O Si O O O O O Si O O O O Si O O Si Si O O Si O Si Si O O Si Si O O O O O O Si O O O O O O O Si O O Si O Si Si O O Si O O O Hf Hf O Hf Hf O Hf Hf O O O O O O Hf O O O O O O O O O Hf Hf O O O Hf Hf O O O Hf O O O O Hf O Hf O O Hf Hf O Hf Hf Hf Hf O O O O O Hf O Hf O O O O O Hf O O O Hf O O O O Pb Ce Pb O Pb O Ce O O Pb Pb O O Pb", "tags": "101011110001111000100001101100000001100111100011101010011100011000010001112212221112122122111221222121121112122221211122121121211122221121211122111111111111111111", "positions_angstrom": [[9.681, 3.648, 13.495], [3.743, 7.962, 6.358], [8.447, 0.512, 11.578], [6.683, 7.696, 8.253], [10.461, 5.053, 11.056], [1.233, 7.863, 9.69], [3.803, 0.827, 12.407], [2.73, 5.646, 9.432], [7.82, 4.75, 7.411], [2.595, 2.684, 7.687], [5.491, 1.182, 6.524], [4.045, 5.035, 12.897], [8.325, 3.459, 14.31], [2.429, 0.025, 12.608], [4.671, 0.501, 11.02], [7.615, 5.301, 8.929], [2.109, 6.927, 8.667], [10.08, 1.79, 8.523], [6.268, 6.793, 10.671], [6.416, 6.373, 9.137], [4.412, 10.348, 8.486], [3.906, 3.559, 8.006], [4.159, 0.345, 6.95], [6.735, 9.763, 9.95], [7.14, 8.767, 12.267], [9.396, 4.462, 7.247], [1.748, 6.402, 14.617], [5.974, 3.317, 12.754], [6.806, 7.455, 6.641], [1.114, 6.364, 7.535], [6.284, 1.548, 9.02], [2.072, 2.208, 9.123], [2.573, 7.153, 5.505], [4.028, 4.717, 9.127], [5.128, 5.672, 8.474], [0.169, 3.657, 10.275], [10.078, 7.764, 9.702], [6.64, 1.864, 7.455], [7.368, 5.939, 6.385], [0.397, 4.133, 14.457], [9.979, 0.796, 12.144], [9.45, 4.803, 12.34], [7.887, 9.579, 11.066], [9.496, 8.738, 6.713], [3.752, 9.564, 6.058], [1.523, 3.654, 7.014], [4.54, 3.677, 12.106], [0.57, 2.171, 9.736], [4.55, 4.102, 10.52], [0.493, 5.216, 5.318], [6.792, 6.468, 13.237], [6.892, 3.44, 7.178], [10.083, 2.252, 12.846], [9.544, 8.254, 8.274], [1.056, 6.641, 5.943], [9.812, 6.221, 10.133], [9.226, 8.704, 10.709], [0.417, 1.002, 10.828], [3.296, 7.754, 7.922], [2.926, 1.389, 6.796], [8.011, 1.134, 7.058], [10.257, 10.178, 13.253], [1.521, 4.955, 15.371], [10.473, 7.84, 5.76], [5.292, 7.533, 6.025], [9.605, 1.288, 7.029], [10.063, 10.273, 6.648], [5.481, 0.283, 9.658], [0.107, 3.94, 6.31], [7.954, 8.522, 6.171], [10.096, 2.412, 5.921], [6.144, 7.456, 12.147], [0.091, 6.95, 18.707], [8.133, 0.363, 18.486], [1.455, 3.284, 22.52], [8.175, -0.217, 23.902], [6.758, 1.613, 19.217], [4.173, 6.789, 22.327], [2.928, -0.214, 23.912], [5.589, 1.535, 22.802], [0.287, 3.094, 18.716], [1.426, 8.528, 19.081], [1.652, 1.399, 18.154], [9.426, 3.288, 22.316], [0.093, 1.519, 20.721], [9.424, -0.214, 22.32], [4.224, 1.539, 24.278], [5.316, 8.58, 20.593], [4.174, -0.211, 22.324], [0.342, 5.036, 22.802], [2.807, 8.584, 20.515], [8.082, 5.888, 15.512], [0.683, 1.555, 16.39], [9.423, 6.787, 22.317], [1.454, 6.787, 22.522], [5.392, 0.08, 18.598], [9.472, 1.538, 24.276], [7.032, 8.536, 24.326], [7.032, 5.031, 24.331], [4.053, -0.244, 20.161], [5.589, 8.536, 22.804], [2.736, 5.0, 20.427], [5.254, 3.085, 18.617], [1.781, 1.536, 24.337], [9.301, 6.944, 20.218], [9.33, -0.103, 20.116], [2.769, 3.614, 18.313], [1.782, 8.536, 24.336], [8.207, 8.656, 20.163], [2.926, 6.786, 23.914], [6.704, -0.215, 22.51], [4.174, 3.293, 22.326], [1.454, -0.214, 22.524], [0.817, 5.024, 16.822], [0.341, 1.535, 22.805], [5.308, 1.534, 20.717], [6.318, 5.01, 18.735], [5.356, 4.917, 20.579], [9.473, 8.532, 24.276], [8.178, 6.782, 23.903], [9.431, 3.1, 20.255], [7.031, 1.533, 24.325], [4.182, 3.301, 16.742], [3.955, 6.814, 20.194], [0.34, 8.535, 22.805], [1.344, 5.134, 18.856], [6.704, 3.286, 22.512], [4.603, 7.816, 12.434], [2.558, 6.811, 18.646], [3.338, 1.474, 16.85], [6.701, 6.783, 22.518], [2.926, 3.285, 23.913], [9.473, 5.033, 24.273], [8.177, 3.283, 23.901], [-0.117, 5.014, 20.533], [2.849, 1.492, 19.954], [4.224, 5.036, 24.288], [5.608, 4.92, 16.78], [1.781, 5.036, 24.333], [3.852, 3.261, 20.181], [0.146, 8.599, 20.694], [5.23, 6.703, 18.695], [4.226, 8.538, 24.282], [5.587, 5.033, 22.809], [3.498, 2.448, 12.272], [2.816, -0.616, 18.281], [8.072, 1.528, 20.711], [0.372, -0.189, 18.708], [6.779, 8.506, 18.496], [2.794, 6.702, 12.754], [9.607, 3.113, 16.696], [5.714, 2.661, 15.544], [8.914, 7.05, 13.929], [1.305, 5.641, 11.719], [6.512, 4.718, 14.783], [4.715, 0.522, 13.697], [7.835, 3.408, 18.947], [4.348, -0.424, 16.617], [6.689, 1.376, 13.923], [7.884, 6.108, 19.168], [2.938, 4.196, 15.468], [1.45, -0.078, 14.603]]}, "run_times": ["melt and quench of 2 cells with the learned potential PET-MAD, 64 runs (162 atoms): 2,190 to 7,304 s each on 4 vCPUs (AMD EPYC, Intel Xeon).", "r²SCAN relaxation, 128 runs (162 atoms): 320 to 14,587 s each on 16 vCPUs (AMD EPYC, Intel Xeon).", "HSE06 single point, 3 runs (162 atoms): 591 to 923 s each on 16 vCPUs (AMD EPYC)."]}